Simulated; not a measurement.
{"material": "amorphous Hf₇₈Al₂₂ oxide", "family": "amorphous high-κ oxides", "design": {"base": "Hf", "second": "Al", "second_percent": 22, "third": null, "third_percent": 0, "fourth": null, "fourth_percent": 0, "nitrogen": 0}, "nominal_atomic_percent": {"Al": 7.61, "Hf": 26.99, "O": 65.4}, "method": "One cell of this glass, which learned potentials quenched from the melt and DFT then relaxed. One cell's values scatter about the glass's. Springs kept the hot anions from pairing. So fast a quench leaves more disorder than a real glass has, and the composition may really crystallise or unmix. VASP then calculated the cells in r²SCAN+rVV10 at one k-point, without spin. A cell counts as relaxed if no force is over 0.15 eV/Å. A learned potential proposes how the ions follow a strain or a field, and directions in which it slides are pinned. That can leave one cell's modulus a fifth too high. The moduli are Voigt's averages, an upper bound. Neighbours are counted within 1.32 times the cation's usual distance to its three nearest anions, and their means are over the cations. The mean bond length averages each kind of bond's median. The formation energy is from the elements' crystals and molecules, whose runs had their own cutoff and k-meshes, with no correction. The electrons' responses are plain r²SCAN's. The spectrum is of independent electrons on a finer mesh, with the empty bands raised by HSE06's shift. Tauc's line is fitted where α is 30,000 to 200,000 per cm, and no gap is given where it ends well below the cells' lowest transitions. The index is at 633 nm, from ε∞ in a finite field, with that spectrum's dispersion.", "check_against_measurements": {"summary": "Against measurements on dense films and bulk glasses of oxides and oxynitrides, this method's mean error, and its root-mean-square error in a change, were: density 1% low and 5% (45 cases); Young's modulus 18% low and 21% (29 cases); index 1% high and 3% (34 cases); dielectric constant κ 3% low and 37% (76 cases); Tauc gap 13% low and 23% (31 cases, and 1 with no value). Over amorphous materials of all sorts, they were 1% high and 2% for 50 bond lengths, and 1% high and 13% for 53 coordination numbers. No formation energy or thermal conductivity was compared.", "properties": {"density": {"bar": "met", "least_change_taken_as_resolved": "12%"}, "Young's modulus": {"bar": "missed, with an error in a change of 21% (23% among films), against a bar of 11% and 64% for predicting no change", "least_change_taken_as_resolved": "26%"}, "refractive index": {"bar": "missed, with an error in a change of 4.1% among films, against a bar of 3.5% and 19% for predicting no change", "least_change_taken_as_resolved": "7%"}, "dielectric constant κ": {"bar": "missed, with an error in a change of 37% (45% among films), against a bar of 15% and 90% for predicting no change", "least_change_taken_as_resolved": "57%"}, "Tauc gap": {"bar": "missed, with an error in a change of 23%, against a bar of 9% and 39% for predicting no change", "least_change_taken_as_resolved": "26%"}, "mean bond length": {"bar": "missed, with an error in a change of 2.7% among films, against a bar of 2% and 22% for predicting no change", "least_change_taken_as_resolved": "4%"}, "mean coordination number": {"bar": "missed, with an error in a change of 13% (15% among films), against a bar of 10% and 69% for predicting no change", "least_change_taken_as_resolved": "17%"}}}, "atoms_in_the_cell": {"Al": 8, "Hf": 28, "O": 68}, "density_g_per_cm3": 8.352, "youngs_modulus_gpa": 155.314, "mean_coordination": 6.0, "mean_bond_length_angstrom": 2.054, "formation_energy_ev_per_atom": -3.615, "bulk_modulus_gpa": 138.197, "shear_modulus_gpa": 59.159, "failures": [], "structure_from_the_learned_potential": {"cubic_cell_side_angstrom": 10.793, "positions_angstrom": {"Al": [[8.522, 2.953, 1.559], [4.298, 8.366, 8.236], [5.466, 10.711, 6.269], [2.459, 2.521, 1.421], [6.394, 5.643, 4.543], [8.209, 4.278, 9.864], [9.348, 6.826, 9.647], [3.73, 6.448, 5.347]], "Hf": [[0.821, 0.003, 2.332], [7.72, 0.172, 1.876], [2.519, 3.786, 8.889], [10.483, 9.349, 8.236], [10.34, 1.753, 10.109], [5.446, 2.08, 3.477], [10.215, 3.867, 7.54], [5.36, 3.413, 0.018], [3.823, 5.217, 2.478], [8.155, 1.381, 7.518], [7.188, 7.706, 6.856], [8.915, 9.753, 4.932], [9.551, 6.504, 4.569], [5.727, 8.734, 3.47], [3.137, 2.24, 6.277], [2.548, 10.688, 8.715], [7.476, 9.272, 9.703], [8.384, 3.046, 4.633], [1.849, 7.208, 10.45], [1.129, 4.428, 4.97], [2.704, 9.297, 5.823], [4.499, 10.792, 1.141], [6.956, 6.023, 1.394], [2.511, 8.123, 2.966], [9.885, 8.134, 1.736], [10.738, 4.836, 1.748], [0.232, 1.193, 5.632], [6.116, 4.094, 7.06]], "O": [[8.728, 8.286, 0.066], [10.11, 8.361, 3.744], [1.78, 4.102, 1.908], [3.321, 3.028, 10.661], [1.605, 9.135, 7.589], [0.573, 10.766, 9.463], [1.112, 8.838, 1.518], [6.553, 10.192, 0.424], [2.956, 5.031, 4.47], [10.357, 1.724, 7.501], [8.79, 6.407, 2.405], [1.583, 3.919, 6.958], [8.698, 10.645, 8.877], [9.651, 3.813, 0.369], [7.745, 9.488, 3.283], [4.033, 9.119, 2.167], [4.596, 1.313, 5.246], [0.758, 1.688, 1.023], [10.368, 0.445, 3.864], [5.925, 5.088, 2.973], [7.552, 2.013, 2.937], [3.894, 7.492, 6.797], [8.761, 2.684, 9.096], [8.078, 5.124, 4.734], [1.809, 2.463, 4.764], [8.736, 1.451, 0.66], [1.912, 9.875, 3.885], [5.129, 5.34, 5.701], [9.703, 10.17, 1.633], [8.649, 8.062, 8.381], [7.227, 3.875, 0.811], [5.595, 1.765, 1.169], [6.943, 5.859, 7.373], [4.136, 10.036, 7.46], [4.599, 9.51, 5.059], [6.221, 1.188, 7.367], [7.073, 9.764, 6.133], [5.753, 0.087, 2.98], [3.822, 0.128, 10.152], [8.573, 1.091, 5.496], [4.162, 3.656, 7.507], [7.861, 6.0, 10.381], [0.621, 3.276, 9.301], [4.949, 5.234, 0.697], [2.213, 7.542, 4.936], [2.715, 1.785, 8.24], [2.407, 5.648, 9.502], [10.316, 10.114, 6.368], [10.295, 3.129, 5.374], [6.413, 3.815, 9.145], [3.188, 8.421, 9.591], [6.039, 8.415, 8.555], [9.481, 5.223, 8.796], [2.054, 0.468, 6.289], [2.594, 6.626, 1.544], [8.957, 7.908, 5.894], [6.272, 7.754, 1.79], [8.153, 3.368, 6.796], [0.171, 7.696, 9.31], [9.485, 3.613, 2.898], [0.364, 5.731, 3.559], [10.746, 6.521, 0.629], [6.343, 3.17, 4.964], [6.622, 7.389, 4.814], [3.998, 3.167, 2.589], [4.264, 7.025, 3.638], [10.531, 5.513, 6.081], [2.85, 0.852, 1.98]]}}, "structure_relaxed_by_dft": {"cubic_cell_side_angstrom": 10.78, "positions_angstrom": {"Al": [[8.526, 2.954, 1.562], [4.28, 8.35, 8.233], [5.441, 10.701, 6.253], [2.473, 2.518, 1.425], [6.392, 5.616, 4.537], [8.207, 4.279, 9.855], [9.322, 6.832, 9.635], [3.729, 6.432, 5.342]], "Hf": [[0.822, 0.005, 2.323], [7.718, 0.184, 1.869], [2.519, 3.78, 8.879], [10.465, 9.332, 8.216], [10.334, 1.748, 10.086], [5.444, 2.073, 3.468], [10.203, 3.874, 7.528], [5.371, 3.401, 0.013], [3.812, 5.206, 2.47], [8.147, 1.387, 7.519], [7.153, 7.699, 6.842], [8.904, 9.745, 4.916], [9.533, 6.5, 4.571], [5.726, 8.722, 3.472], [3.125, 2.247, 6.274], [2.536, 10.671, 8.706], [7.456, 9.267, 9.683], [8.38, 3.04, 4.628], [1.833, 7.211, 10.445], [1.127, 4.423, 4.958], [2.684, 9.287, 5.812], [4.503, 10.767, 1.14], [6.933, 6.015, 1.393], [2.498, 8.11, 2.964], [9.848, 8.138, 1.745], [10.728, 4.844, 1.748], [0.227, 1.191, 5.624], [6.113, 4.082, 7.052]], "O": [[8.71, 8.283, 0.06], [10.123, 8.351, 3.747], [1.777, 4.091, 1.927], [3.324, 3.036, 10.652], [1.6, 9.113, 7.582], [0.568, 10.751, 9.443], [1.106, 8.836, 1.511], [6.55, 10.191, 0.417], [2.964, 5.003, 4.472], [10.339, 1.726, 7.494], [8.767, 6.403, 2.413], [1.596, 3.908, 6.939], [8.692, 10.637, 8.865], [9.644, 3.82, 0.37], [7.766, 9.446, 3.245], [4.028, 9.106, 2.176], [4.588, 1.311, 5.24], [0.78, 1.687, 1.008], [10.348, 0.445, 3.857], [5.921, 5.062, 2.968], [7.551, 2.017, 2.932], [3.911, 7.474, 6.789], [8.761, 2.688, 9.09], [8.071, 5.108, 4.734], [1.792, 2.452, 4.753], [8.732, 1.457, 0.656], [1.899, 9.862, 3.882], [5.126, 5.321, 5.695], [9.699, 10.172, 1.621], [8.624, 8.058, 8.363], [7.223, 3.866, 0.817], [5.594, 1.759, 1.187], [6.953, 5.849, 7.355], [4.122, 10.016, 7.441], [4.572, 9.495, 5.037], [6.208, 1.177, 7.362], [7.035, 9.749, 6.078], [5.771, 0.078, 2.986], [3.816, 0.143, 10.142], [8.576, 1.085, 5.498], [4.163, 3.641, 7.512], [7.844, 5.997, 10.372], [0.624, 3.274, 9.279], [4.952, 5.223, 0.691], [2.213, 7.52, 4.933], [2.704, 1.782, 8.229], [2.388, 5.644, 9.505], [10.305, 10.099, 6.352], [10.282, 3.132, 5.376], [6.426, 3.81, 9.131], [3.17, 8.434, 9.585], [6.021, 8.412, 8.541], [9.475, 5.23, 8.79], [2.047, 0.468, 6.288], [2.582, 6.611, 1.54], [8.929, 7.906, 5.887], [6.245, 7.75, 1.777], [8.15, 3.361, 6.791], [0.162, 7.689, 9.303], [9.485, 3.613, 2.902], [0.363, 5.734, 3.552], [10.726, 6.535, 0.644], [6.341, 3.158, 4.967], [6.613, 7.36, 4.797], [3.989, 3.156, 2.587], [4.253, 7.002, 3.629], [10.521, 5.511, 6.079], [2.863, 0.85, 1.991]]}}, "run_times": ["melt and quench on the learned potential PET-MAD-S 1.6 (with VASP's single points, to correct its pressure), 5 runs (101 to 104 atoms): 5,111 to 7,971 s each on 4 vCPUs (AMD EPYC).", "r²SCAN+rVV10 relaxation in VASP, 6 runs (101 to 104 atoms): 282 to 773 s each on 16 vCPUs (AMD EPYC).", "r²SCAN response to a field in VASP, 4 runs (101 to 104 atoms): 739 to 1,654 s each on 16 vCPUs (AMD EPYC, Intel Xeon).", "r²SCAN+rVV10 force constants in VASP, 4 runs (101 to 104 atoms): 482 to 807 s each on 16 vCPUs (AMD EPYC, Intel Xeon).", "r²SCAN+rVV10 elastic constants in VASP, 6 runs (101 to 104 atoms): 769 to 1,185 s each on 16 vCPUs (AMD EPYC, Intel Xeon).", "HSE06 levels in VASP, 4 runs (101 to 104 atoms): 216 to 377 s each on 16 vCPUs (AMD EPYC, Intel Xeon).", "r²SCAN optical spectrum in VASP, 4 runs (101 to 104 atoms): 528 to 768 s each on 16 vCPUs (AMD EPYC, Intel Xeon).", "melt and quench on the learned potential PET-MAD-S 1.6 (104 atoms): 3,238 s on 4 vCPUs (Intel Xeon)."]}